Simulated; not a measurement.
{"formula": "Sc2WO6", "space_group": "P4_2/mnm", "property": "band gap under pressure", "method": {"name": "r²SCAN, from cells of slightly less and more volume with the shape and atoms relaxed, at 0 K", "program": "dft", "known_error": "In our tests of r²SCAN on nine mostly stiff crystals without moments, the gap's dE/d ln V was on average 1.0 eV from the measured one and its dE/dP 7 meV per GPa, though a soft crystal's error per GPa can be many times that."}, "notes": ["The slopes leave out spin–orbit coupling, which can change them.", "The remaining notes are on the crystal's structure and ground state.", "The gap in r²SCAN is typically 20 to 30% too narrow, by our tests.", "With spin–orbit coupling a gap in r²SCAN is usually too narrow, so it needn't be nearer the real one than the gap without."], "structure": {"cell": {"a": 4.754, "c": 9.333}, "sites": [["Sc", "4e", 0, 0, 0.3336], ["W", "2a", 0, 0, 0], ["O", "4f", 0.2875, 0.2875, 0], ["O", "8j", 0.3101, 0.3101, 0.347]], "relaxed_in": "r²SCAN", "starting_structure": "a calculated one from the Alexandria database"}, "values": {"gap_slope_with_pressure_meV_per_GPa": 13.8, "gap_slope_with_log_volume_eV": -2.76, "least_direct_gap_slope_with_log_volume_eV": -3.07, "hydrostatic_bulk_modulus_GPa": 200}, "ground_state": {"method": "r²SCAN", "program": "dft", "energy_above_hull_meV_per_atom": 9, "band_gap_eV": 2.91, "band_gap_with_spin_orbit_eV": 2.81, "magnetic_order": "none"}, "notes_on_the_results": {"notes": ["With 2% less and more volume (steps of 0.02 in ln V), and the shape and atoms relaxed, the pressure changes by +4.17 and −3.81 GPa, which is a bulk modulus of 200 GPa. Each 1% of volume changes a by 0.38% and c by 0.23%.", "The r²SCAN gap changes by +54 meV when squeezed and by −57 meV when stretched, so dE/d ln V is −2.76 eV and dE/dP is 13.8 meV per GPa.", "The least direct gap changes by +62 meV when squeezed and by −61 meV when stretched, so its dE/d ln V is −3.07 eV and its dE/dP is 15.4 meV per GPa.", "The remaining notes are on the crystal's structure and ground state.", "The crystal lies 9 meV per atom above another structure of this formula, one built by analogy with a form of Sc₂TeO₆, in space group P321."]}, "run_times": {"this_property": ["r²SCAN relaxation in a fixed cell, 5 runs (18 atoms, 192 k-points): from 7 s (2 steps) to 33 s (3 steps) on 16 vCPUs (AMD EPYC), summing to 86 s.", "r²SCAN single point with band energies, 3 runs (18 atoms, 75 k-points): from 6 s to 7 s (both of those: bands at 31 k-points) on 4 vCPUs (AMD EPYC), summing to 20 s.", "Together these used 24 vCPU-minutes."]}}